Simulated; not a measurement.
{"formula": "RuTe2", "space_group": "Pa-3", "property": "phonon spectrum", "method": {"name": "harmonic phonons by finite displacements in r²SCAN", "program": "The DFT code for the forces and phonopy 4.13 for the interpolation, with our own scripts for the force constants and sums", "known_error": "In our tests of r²SCAN on insulators without moments, the highest optical frequency at Γ, without any longitudinal shift, was typically 1.3% from the measured one (91 crystals) and the entropy at 298 K 1.2% (62), with nine in ten within about 6 and 4%, but one soft polar mode was 30% too low."}, "notes": ["The force constants are from frozen waves at 4 distinct wavevectors, on a superlattice that is at least 12 Å across.", "The LO–TO splitting is from Born charges and ε∞ found by perturbation theory with r²SCAN.", "The optical frequencies at Γ are without the shift of the longitudinal modes.", "The sums over the modes are given whether or not the crystal survives to each temperature, and leave out anharmonicity and thermal expansion.", "An instability between the calculated wavevectors could be missed, as could a weak one to a uniform strain.", "The Debye temperature is that of a Debye spectrum with the same mean frequency, and can lie far from the usual one, which rests on the sound waves.", "The dispersion's lines are in the reciprocal axes of the conventional cell, and run from Γ up to the wave that doubles the primitive cell. A point with * is interpolated, which is least sure for the lowest branches, and can make a real mode imaginary. At ζ = 0 the longitudinal modes have their shift for that direction.", "The values leave out spin–orbit coupling.", "The remaining notes are on the crystal's structure and ground state.", "A real form can lie above another if it is made at high pressure or temperature. DFT can also misrank two forms, as r²SCAN puts rutile above anatase, and hcp Co above bcc."], "caution": "The crystal's structure or ground state is in some doubt; see the notes after the results.", "values": {"has_imaginary_modes": false, "highest_frequency_cm-1": 260, "optical_frequencies_at_gamma_cm-1": [105, 105, 105, 106, 129, 129, 150, 150, 155, 155, 155, 155, 155, 155, 175, 176, 176, 176, 180, 190, 190, 190, 198, 198, 198, 206, 206, 206, 211, 211, 229, 229, 229], "highest_longitudinal_frequency_at_gamma_cm-1": 260, "frequencies_at_zone_boundary_cm-1": {"X": [69, 69, 71, 71, 120, 120, 126, 126, 135, 135, 138, 138, 138, 138, 147, 147, 159, 159, 184, 184, 187, 187, 190, 190, 198, 198, 202, 202, 209, 209, 216, 216, 220, 220, 239, 239], "M": [95, 95, 95, 95, 113, 113, 113, 113, 126, 126, 126, 126, 152, 152, 152, 152, 161, 161, 161, 161, 191, 191, 191, 191, 208, 208, 208, 208, 216, 216, 216, 216, 228, 228, 228, 228], "R": [103, 103, 103, 103, 119, 119, 119, 119, 119, 119, 119, 119, 147, 147, 147, 147, 175, 175, 175, 175, 180, 180, 180, 180, 212, 212, 212, 212, 214, 214, 214, 214, 232, 232, 232, 232]}, "dispersion_cm-1": {"(ζ, 0, 0)": {"ζ = 0": [0, 0, 0, 105, 105, 105, 106, 129, 129, 150, 150, 155, 155, 155, 155, 155, 158, 175, 176, 176, 176, 180, 190, 190, 191, 198, 198, 198, 206, 206, 207, 211, 211, 229, 229, 260], "ζ = 1/4*": [37, 37, 68, 95, 99, 111, 116, 123, 133, 139, 140, 145, 146, 154, 157, 158, 160, 166, 178, 179, 179, 183, 190, 192, 196, 197, 199, 201, 207, 209, 210, 215, 215, 225, 228, 254], "ζ = 1/2": [69, 69, 71, 71, 120, 120, 126, 126, 135, 135, 138, 138, 138, 138, 147, 147, 159, 159, 184, 184, 187, 187, 190, 190, 198, 198, 202, 202, 209, 209, 216, 216, 220, 220, 239, 239]}, "(ζ, ζ, 0)": {"ζ = 0": [0, 0, 0, 105, 105, 105, 106, 129, 129, 150, 150, 155, 155, 155, 155, 155, 158, 175, 176, 176, 176, 180, 190, 190, 191, 198, 198, 198, 206, 206, 207, 211, 211, 229, 229, 260], "ζ = 1/4*": [52, 62, 86, 99, 102, 108, 118, 120, 131, 133, 136, 137, 144, 150, 152, 157, 163, 169, 170, 180, 182, 186, 191, 191, 198, 200, 204, 206, 209, 211, 214, 214, 218, 225, 225, 250], "ζ = 1/2": [95, 95, 95, 95, 113, 113, 113, 113, 126, 126, 126, 126, 152, 152, 152, 152, 161, 161, 161, 161, 191, 191, 191, 191, 208, 208, 208, 208, 216, 216, 216, 216, 228, 228, 228, 228]}, "(ζ, ζ, ζ)": {"ζ = 0": [0, 0, 0, 105, 105, 105, 106, 129, 129, 150, 150, 155, 155, 155, 155, 155, 158, 175, 176, 176, 176, 180, 190, 190, 191, 198, 198, 198, 206, 206, 207, 211, 211, 229, 229, 260], "ζ = 1/4*": [71, 71, 98, 99, 112, 112, 115, 123, 123, 129, 130, 130, 144, 149, 149, 157, 157, 172, 174, 174, 182, 190, 190, 190, 201, 204, 204, 211, 212, 212, 216, 217, 217, 224, 224, 248], "ζ = 1/2": [103, 103, 103, 103, 119, 119, 119, 119, 119, 119, 119, 119, 147, 147, 147, 147, 175, 175, 175, 175, 180, 180, 180, 180, 212, 212, 212, 212, 214, 214, 214, 214, 232, 232, 232, 232]}}, "density_of_states": {"bin_width_cm-1": 20, "percent_of_modes": [0, 0, 1, 3, 7, 8, 15, 14, 7, 14, 22, 7, 2]}, "mean_frequency_cm-1": 165, "mean_frequency_by_element_cm-1": {"Ru": 189, "Te": 152}, "debye_temperature_of_the_mean_frequency_K": 316, "widest_gap_cm-1": 0, "zero_point_energy_meV_per_atom": 30.6, "vibrational_free_energy_meV_per_atom": {"50 K": 30, "100 K": 27, "200 K": 9, "298 K": -19, "600 K": -151, "1000 K": -385}, "vibrational_entropy_J_per_K_mol_atoms": {"50 K": 2.4, "100 K": 10.0, "200 K": 23.5, "298 K": 32.6, "600 K": 49.6, "1000 K": 62.2}, "isochoric_heat_capacity_J_per_K_mol_atoms": {"50 K": 6.2, "100 K": 15.9, "200 K": 22.1, "298 K": 23.6, "600 K": 24.6, "1000 K": 24.8}, "isochoric_specific_heat_at_298_K_J_per_g_K": 0.199, "mean_on_site_force_constant_N_per_m": {"Ru": 226, "Te": 188}, "rms_displacement_along_one_axis_at_298_K_Å": {"Ru": 0.056, "Te": 0.061}, "rms_displacement_along_one_axis_at_0_K_Å": {"Ru": 0.031, "Te": 0.031}}, "measured": ["The measured heat capacity is 24.14 J/(K·mol of atoms), at 298 K, by adiabatic calorimetry (Polotnyanko et al., 2023).", "The measured standard entropy is 31.65 J/(K·mol of atoms), at 298 K, by adiabatic calorimetry (Polotnyanko et al., 2023).", "A measured heat capacity is at constant pressure, and so tends to lie above one at constant volume. It also includes any share of the spins and of the conduction electrons.", "A measured entropy includes any share of the spins and of the conduction electrons, and what expansion adds, which a value at a fixed volume leaves out.", "Measured: heat capacity 72.42 J/(mol K) (powder, 298.15 K, adiabatic calorimetry).", "Measured: highest zone-centre phonon 247 cm⁻¹ (single crystal, 80 K, far-infrared reflectance peak).", "Measured: standard entropy 94.95 J/(mol K) (powder, 298.15 K, adiabatic calorimetry).", "Measured: standard entropy 94.95 J/(mol K), or 31.65 J/(K·mol of atoms) (powder, 298.15 K, adiabatic calorimetry)."], "structure": {"cell": {"a": 6.442}, "sites": [["Ru", "4a", 0, 0, 0], ["Te", "8c", 0.3734, 0.3734, 0.3734]], "relaxed_in": "r²SCAN", "starting_structure": "a measured one from the Crystallography Open Database"}, "ground_state": {"method": "r²SCAN", "program": "dft", "energy_above_hull_meV_per_atom": 11, "magnetic_order": "none"}, "notes_on_the_results": {"notes": ["The zone's boundary is listed only where a wave doubles the cell. The softest mode there has 76% of its kinetic energy on Te and 24% on Ru, and moves the atoms mostly across the wavevector. Te moves furthest.", "The spectrum has no gap wider than 6 cm⁻¹.", "The remaining notes are on the crystal's structure and ground state.", "The crystal lies 11 meV per atom above another structure of this formula, a measured one (COD 1528256) in space group Pnnm.", "In r²SCAN, a gap as narrow as this crystal's is often half the real one, or less."]}, "run_times": {"this_property": ["r²SCAN single point (12 atoms, 256 k-points): 20 s on 4 vCPUs (AMD EPYC).", "r²SCAN single point, 16 runs: from 28 s (12 atoms, 256 k-points) to 1.7 min (24 atoms, 128 k-points) on 16 vCPUs (AMD EPYC), summing to 19 min.", "r²SCAN DFPT permittivity and Born charges with their ground state (12 atoms, 128 k-points, further k-points of its own for the field's response): 1.9 min on 4 vCPUs (Intel Xeon 6975P-C).", "phonopy, phonon spectrum and thermal properties from given force constants (12 atoms): 2 s on 4 vCPUs (Intel Xeon).", "phonopy, phonon density of states from given force constants (12 atoms): 1 s on 4 vCPUs (Intel Xeon).", "phonopy, phonon dispersion from given force constants (12 atoms): 1 s on 4 vCPUs (Intel Xeon).", "Together these used 5.2 vCPU-hours."]}}